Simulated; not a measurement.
{"formula": "Li2Pb3PuS6", "space_group": "C2/m", "property": "band gap", "method": {"name": "HSE06, without phonons or spin–orbit coupling", "program": "dft", "known_error": "We have no test on such magnets, and in our tests on four magnetic dioxides of actinides HSE06 missed the measured gap by 0.3 eV on average."}, "notes": ["Whether the gap is direct is judged in the zone of the magnetic cell, which is twice as large as the crystal's primitive cell and folds its bands.", "Spin–orbit coupling, which is left out, splits a partly filled f shell, and may change this gap markedly.", "The remaining notes are on the crystal's structure and ground state.", "A partly filled 5f shell has several states in r²SCAN, and a calculation can end in one that is up to 0.1 eV per atom above the lowest, with another gap and another ranking of the magnetic orders.", "r²SCAN puts the filled 5f levels of plutonium too high and the empty ones too low, so the real gap may be much wider than r²SCAN's.", "r²SCAN can choose the wrong magnetic order, or give one to a crystal that really has none."], "caution": "The crystal's structure or ground state is in some doubt; see the notes after the results.", "structure": {"cell": {"a": 6.966, "b": 12.066, "c": 7.073, "beta": 107.81}, "sites": [["Li", "4g", 0, 0.1825, 0], ["Pb", "2c", 0, 0, 0.5], ["Pb", "4h", 0, 0.333, 0.5], ["Pu", "2b", 0, 0.5, 0], ["S", "4i", 0.2627, 0, 0.2426], ["S", "8j", 0.239, 0.3407, 0.2176]], "relaxed_in": "r²SCAN", "starting_structure": "a calculated one from the Alexandria database"}, "values": {"band_gap_eV": 1.2, "gap_type": "indirect", "least_direct_gap_eV": 1.36, "band_gap_with_spin_orbit_eV": null}, "ground_state": {"method": "r²SCAN", "program": "dft", "energy_above_hull_meV_per_atom": 22, "band_gap_eV": 0.55, "band_gap_with_spin_orbit_eV": 0.55, "magnetic_order": "antiferromagnetic", "kind_of_order_is_decided_in_this_method": false}, "notes_on_the_results": {"notes": ["HSE06 with spin–orbit coupling isn't set up here for magnets. The change that the coupling makes in r²SCAN would leave a gap of 1.20 eV, but what it does to this partly filled shell there needn't hold in HSE06.", "The remaining notes are on the crystal's structure and ground state.", "The ground state's moments on plutonium are the spins alone, without the orbital moments that spin–orbit coupling brings. The real moments on plutonium, and their order, may be quite different, or they may vanish.", "The magnetic order is undecided, since the states that were compared may fill their orbitals differently.", "A run with spin–orbit coupling can settle in several states, so it was started both afresh and from the saved density of a run without the coupling. The two ended 2 meV per Pu atom apart, which is too close to rank. The values with the coupling are those of the start from the density, and the fresh start had a gap of 0.44 eV. These starts can't rule out a still lower state. Each run that read the density was on the DFT code, and its time includes a repeat of the run that saved it."]}, "run_times": {"this_property": ["HSE06 single point with band energies (24 atoms, 12 k-points, bands at 4 k-points, spin-polarised): 17 min on 16 vCPUs (Intel Xeon).", "HSE06 single point with band energies (24 atoms, 12 k-points, bands at 4 k-points, spin-polarised): 18 min on 32 vCPUs (Intel Xeon).", "PBEsol+U single point, 2 runs (24 atoms, 9 k-points, spin-polarised): 32 to 70 s each on 4 vCPUs (Intel Xeon).", "PBEsol+U single point (24 atoms, 9 k-points, spin-polarised): 46 s on 16 vCPUs (Intel Xeon).", "PBEsol+U search for the lowest filling of the orbitals (24 atoms, 9 k-points, spin-polarised, light settings): 6.4 min on 4 vCPUs (Intel Xeon).", "Together these used 15 vCPU-hours."]}}